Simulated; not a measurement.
{"formula": "Hf3SnN2", "space_group": "P6_3/mmc", "property": "plasma frequency and Fermi velocity", "method": {"name": "r²SCAN", "program": "The DFT code and BoltzTraP2 26.3.1", "known_error": "In our tests on 28 metals, its plasma frequencies missed the measured ones by 13% in the median and were mostly too high, most of all in the magnets Fe and FeSn, at 1.7 and 2.6 times the measured."}, "notes": ["BoltzTraP2 interpolated the bands from 644 irreducible k-points. The sums over the Fermi surface are at 300 K, without spin–orbit coupling. The plasma frequency is Drude's, unscreened. All electrons are taken to have one mean free path λ, which isn't calculated. Correlations that make electrons heavier are left out."], "structure": {"cell": {"a": 3.194, "c": 20.171}, "sites": [["Hf", "2a", 0, 0, 0], ["Hf", "4f", "1/3", "2/3", 0.1307], ["Sn", "2b", 0, 0, 0.25], ["N", "4f", "1/3", "2/3", 0.5629]], "relaxed_in": "r²SCAN", "starting_structure": "a calculated one from the Open Quantum Materials Database"}, "values": {"plasma_frequency_eV": 3.8, "rms_fermi_velocity_1e5_m_per_s": 5.79, "resistivity_times_mean_free_path_1e-16_ohm_m2": 20.5, "lowest_plasma_frequency_eV": 3.37, "highest_plasma_frequency_eV": 3.99, "resistivity_times_mean_free_path_along_best_axis_1e-16_ohm_m2": 19.1, "resistivity_times_mean_free_path_along_worst_axis_1e-16_ohm_m2": 24.1}, "ground_state": {"method": "r²SCAN", "program": "dft", "energy_above_hull_meV_per_atom": 52, "magnetic_order": "none"}, "notes_on_the_results": {"notes": ["The plasma frequency is 3.99 eV in the ab plane and 3.37 along c, with a root mean square of 3.80. On their own k-mesh, these sums have 0.24 states per eV and atom at the Fermi level.", "The resistivity times λ is 19.1 × 10⁻¹⁶ Ω m² in the ab plane and 24.1 along c, with a harmonic mean of 20.5."]}, "run_times": {"this_property": ["r²SCAN single point with band energies (12 atoms, 288 k-points, bands at 54 k-points): 54 s on 4 vCPUs (Intel Xeon).", "r²SCAN single point with band energies, 6 runs (12 atoms, 288 k-points): from 12 s (bands at 144 k-points) to 25 s (bands at 320 k-points) on 16 vCPUs (AMD EPYC), summing to 1.9 min.", "BoltzTraP2, band interpolation and Boltzmann transport, 4 runs (12 atoms, 7 bands): from 4 s (54 irreducible k-points) to 12 s (644 irreducible k-points) on 4 vCPUs (AMD EPYC), summing to 31 s.", "Together these used 37 vCPU-minutes."]}}